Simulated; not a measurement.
{"formula": "BeSiN2", "space_group": "Pna2_1", "property": "the elastic constants, and the bulk, shear and Young's moduli, in a hybrid", "method": {"name": "small strains in a hybrid, starting from the crystal as relaxed in r²SCAN0", "program": "dft", "run_in": "r²SCAN0", "as_run": ["The DFT code strained the relaxed crystal in r²SCAN0. Its stresses are corrected for a coarse k-mesh by runs of r²SCAN."], "in_general": "The crystal is strained slightly along each independent direction, in the hybrid that relaxed it and its own magnetic order. Each cell's atoms are relaxed on a coarse k-mesh, and r²SCAN's change of stress on a fine one corrects for that, except in a magnetic or correlated insulator, or where a strain nearly closes r²SCAN's gap. The moduli are Hill's means at 0 K. The DFT code relaxes the crystal and each strained cell's atoms, and gives the stresses. Our own scripts combine them and fit the constants."}, "notes": ["The DFT code strained the relaxed crystal in r²SCAN0. Its stresses are corrected for a coarse k-mesh by runs of r²SCAN."], "structure": {"cell": {"a": 4.948, "b": 5.715, "c": 4.647}, "sites": [["Be", "4a", 0.083, 0.1253, 0], ["Si", "4a", 0.0852, 0.6251, -0.0004], ["N", "4a", 0.0848, 0.1284, 0.3799], ["N", "4a", 0.0789, 0.6219, 0.374]], "relaxed_in": "r²SCAN0", "starting_structure": "a measured one from the Crystallography Open Database"}, "values": {"bulk_modulus_in_GPa": 248, "shear_modulus_in_GPa": 196, "Young's_modulus_in_GPa": 466}, "notes_on_the_results": {"notes": ["Elastic constants in GPa (atoms relaxed under strains of about 1%, x along a and y in the plane of a and b): C₁₁ = 552, C₁₂ = 132, C₁₃ = 85.3, C₂₂ = 512, C₂₃ = 83.9, C₃₃ = 567, C₄₄ = 176, C₅₅ = 168, C₆₆ = 204.", "A polycrystal, by Hill's mean: bulk modulus 248 GPa, shear modulus 196 GPa, Young's modulus 466 GPa, Poisson's ratio 0.19.", "Held at r²SCAN0's lattice and not its own, and with its atoms relaxed, r²SCAN gives a bulk modulus of 249 GPa and a shear modulus of 191 GPa."]}, "run_times": {"this_calculation": ["r²SCAN relaxation in a fixed cell for the elastic constants, 7 runs (16 atoms, 150 k-points): from 8 s (4 steps) to 27 s (5 steps) on 16 vCPUs, summing to 93 s.", "r²SCAN0 relaxation in a fixed cell for the elastic constants, 6 runs (16 atoms, 36 k-points, 3 steps): 11 to 32 s each on 16 vCPUs, summing to 1.8 min.", "r²SCAN single point for the elastic constants, 12 runs (16 atoms): from 7 s (36 k-points) to 13 s (150 k-points) on 4 vCPUs (AMD EPYC), summing to 2.2 min.", "Together these used 62 vCPU-minutes."]}}